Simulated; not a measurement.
{"formula": "Co2PuBr8", "space_group": "C2/m", "property": "orbital make-up of the electronic states", "method": {"name": "r²SCAN+U+rVV10 (U = 2.3 eV on Co), with Löwdin's projections of the states", "program": "our DFT code", "known_error": "In our tests on eleven compounds of Cr to Ni, VASP's U, which acts on other orbitals than our DFT code's, gave the d states 1 to 9 points more of the valence edge, in one made the lowest empty state another band's, and moved the d states' centre up by up to 0.4 eV and the anion's p down by up to 0.6 in the five where those were compared, while another choice of orbitals often changes a share by 10 to 60% of itself."}, "notes": ["Our DFT code projects the states on free atoms' orbitals, made orthogonal by Löwdin's method, and our own script averages over energy, so counts and shares are approximate.", "A shell's centre is the mean energy of the middle 80% of its filled states, over all its element's atoms, and its marks are the means around their 10% and 90% points. Its count includes its share of the bonds, so a formally empty shell has one too.", "Energies are from the valence-band top, and states are counted down to −12 eV, or −17 for Pu 6d and Br 4p. A shell may have gaps between its marks, so its centre is a mean and needn't be a level. Weight in a distant band can pull a mark far out, and the centre too.", "The U lowers the filled states of the shell that it acts on and raises the empty ones, so these figures depend on its size.", "In reality the 5f states of Pu are much changed by spin–orbit coupling and by correlation, which are left out, so their figures are only a rough guide.", "The shares of the highest filled and the lowest empty state are means over any states that are degenerate with them. Those within 0.3 eV can differ, since a flatter band nearby can outweigh that state.", "The rest of the states lies in shells that aren't named, such as most elements' outer s, or in no orbital, as between the atoms. Most metals' empty p shells aren't projected on, so their neighbours' counts and shares take in part of that weight.", "The d shell of Pu is wide enough to take in part of the neighbours' states, so its weight in the filled states can be too high.", "These states are calculated without spin–orbit coupling, which would split Br 4p.", "The remaining notes are on the crystal's structure and ground state.", "A partly filled 5f shell has several states in r²SCAN, and a calculation can end in one that is up to 0.1 eV per atom above the lowest, with another gap and another ranking of the magnetic orders.", "r²SCAN puts the filled 5f levels of plutonium too high and the empty ones too low, so the real gap may be much wider than r²SCAN's, as it was by 1.5 to 2 eV in our tests of three dioxides.", "r²SCAN+U+rVV10 can choose the wrong magnetic order, or give one to a crystal that really has none."], "caution": "The crystal's structure or ground state is in some doubt; see the notes after the results.", "structure": {"cell": {"a": 13.652, "b": 7.788, "c": 6.445, "beta": 92.04}, "sites": [["Co", "4i", 0.1753, 0, 0.621], ["Pu", "2a", 0, 0, 0], ["Br", "4i", 0.1734, 0, 0.2411], ["Br", "4i", 0.339, 0, 0.7247], ["Br", "8j", 0.0826, 0.2465, 0.7505]], "relaxed_in": "r²SCAN+U+rVV10 (U = 2.3 eV on Co)", "starting_structure": "a calculated one from the Alexandria database"}, "values": {"filled_shells": {"Co 3d": {"electrons_per_atom": 7.3, "centre_eV": -3.62, "lower_mark_eV": -5.2, "upper_mark_eV": -1.2}, "Pu 6d": {"electrons_per_atom": 2.3, "centre_eV": null, "lower_mark_eV": null, "upper_mark_eV": -1.8}, "Pu 5f": {"electrons_per_atom": 5.0, "centre_eV": -1.67, "lower_mark_eV": -2.7, "upper_mark_eV": -0.8}, "Br 4p": {"electrons_per_atom": 5.3, "centre_eV": -2.03, "lower_mark_eV": -3.8, "upper_mark_eV": -0.4}}, "shares_within_0.3_eV_of_the_valence_band_top_percent": {"Br 4p": 86, "Co 3d": 10, "Pu 5f": 3, "the rest": 1}, "shares_within_0.3_eV_of_the_conduction_band_bottom_percent": {"Pu 5f": 78, "Br 4p": 19, "Co 3d": 2, "the rest": 1}, "shares_of_the_highest_filled_state_percent": {"Br 4p": 88, "Co 3d": 9, "Pu 5f": 2, "the rest": 1}, "shares_of_the_lowest_empty_state_percent": {"Pu 5f": 87, "Br 4p": 11, "Co 3d": 1, "the rest": 1}}, "ground_state": {"method": "r²SCAN+U+rVV10", "program": "our DFT code", "energy_above_hull_meV_per_atom": 103, "magnetic_order": "antiferromagnetic"}, "notes_on_the_results": {"notes": ["Part of Pu 6d lies far down, among the s bands, which pull its lower mark down to −14.7 eV, and can pull its centre too, which comes out at −5.23 eV, so neither is given as a value.", "The remaining notes are on the crystal's structure and ground state.", "The crystal's relaxation moved far from the starting structure.", "The ground state's moments on plutonium are the spins alone, without the orbital moments that spin–orbit coupling brings. The real moments on plutonium, and their order, may be quite different, or they may vanish.", "The electrons with a U may settle in several states, and this is the lowest that a search found in this cell."]}, "run_times": {"this_property": ["Our DFT code, r²SCAN+U+rVV10 single point with density of states (22 atoms, 60 k-points, 252-point k-mesh for the density of states, spin-polarised): 78 s on 16 vCPUs (AMD EPYC)."]}}